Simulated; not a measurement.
{"material": "Er on GaN(0001)", "family": "contacts to nitride semiconductors", "design": {"semiconductor": "GaN", "face": "(0001)", "contact": "Er"}, "name": "Er on GaN(0001)", "semiconductor": "GaN", "semiconductor_face": "(0001)", "contact": "Er", "contact_structure": "hcp", "contact_space_group": "P6_3/mmc", "spin": "none, so any magnetic order is left out", "terminating_element": null, "segregated_element": null, "method": "Periodic cells of alternating semiconductor and contact, each with two interfaces and its own orientation of the contact, which takes the strain. The learned potential PET-MAD chose each cell's endings and arrangement. Our DFT code then relaxed all but the semiconductor's middle in r²SCAN (PAW, 480 eV). That build's own runs of the bulk crystals set its energies and levels against tables of the crystals' lattices, energies of formation and HSE06 band edges. Those tables and the comparison with measurements were made beforehand, with older builds of our DFT code. A barrier joins r²SCAN's Fermi level to the bulk's HSE06 band edges through the electrostatic potential in that middle, with spin–orbit coupling in the valence edge. It is the named face's, and the interface energy is the mean of that face's and the opposite one's. The interface energy is against the bulk semiconductor and the strained contact, whose strain energy is r²SCAN's, at the chemical potentials given, which are in the middle of any range that is left free, and against the pure element for any added atoms. What any stress in that crystal adds to their difference is taken out. The comparison with measurements doesn't test that strain energy. The interface energy with no reservoir has each cell at the potentials that favour it least, of those that the two crystals allow. A relaxation has settled once its forces are under 0.12 eV/Å and the next step promises under 0.03 eV, or once they are under 0.35 eV/Å and two steps have gained under 0.03 eV.", "check_against_measurements": {"summary": "This method failed its comparison with measurements on such contacts. Against published electron barriers of 13 contacts on GaN and AlN, it was 1.16 eV off (root mean square), though studies of n-type and p-type layers differ by more than that among themselves. Within one study, the difference between two contacts was 1.00 eV off, which is worse than the 0.42 eV of predicting none. AlGaN₂, BN, most compounds and interface energies are unchecked. That comparison came before the search was made to favour stoichiometric faces, and a rerun of most of its cases was still worse than predicting none. The calculated gaps of GaN and AlN are 3.15 and 5.61 eV, against a measured 3.43 (Liu et al., MRS Proceedings) and 6.02 (Physical Review B 82, 075208, 2010). So these values are this method's, and aren't known to be a real contact's.", "properties": {}}, "notes": ["on this polar face the barrier is rough, as the potential's slope in the semiconductor's middle is followed in a straight line to the face", "the 4f electrons of Er are held in the core, as for a trivalent atom", "every interface is clean and at 0 K; the search lets the outer 3 to 4 Å of each crystal mix, which for a reactive metal can take up most or all of the contact, as that may be only 11 Å thick", "the search is short and can miss the lowest arrangement, and the barriers have no image lowering or band bending", "the k-mesh is shifted to leave out the zone's centre, so states at a band's very edge aren't sampled; a negative barrier means that the Fermi level lies in the band, and its size is rough", "VASP supplied the band edges' small steps from the k-mesh to the true extrema, and the spin–orbit shift", "the learned potential was given Y in place of Er", "in choosing the cells, any more or less N than a stoichiometric face has was priced at whichever end of the semiconductor's range of chemical potentials favours it least", "the search could add or remove outer atoms, so the element that meets the contact needn't be the one that usually ends this face"], "caution": "Some of these results are doubtful; see the notes after them.", "electron_barrier_eV": null, "hole_barrier_eV": null, "hse06_band_gap_eV": 3.15, "interface_energy_J_per_m2": -3.37, "interface_energy_with_no_reservoir_J_per_m2": -2.33, "values_are": "means over the cells", "cells_without_a_result": 0, "barrier_standard_error_eV": null, "barrier_standard_error_is": null, "chemical_potentials_against_the_elements_eV": {"Ga": -0.65, "N": -0.65, "Er": 0.0}, "cells": [{"contact_face": "(0001)", "contact_strains_percent": [2.8, 2.8], "area_angstrom2": 35.2, "formula": "Er15Ga32N39", "electron_barrier_eV": null, "hole_barrier_eV": null, "interface_energy_J_per_m2": -3.37, "rough_electron_barrier_at_the_opposite_face_eV": null, "depth_of_the_deepest_atom_whose_bonding_differs_from_the_bulks_angstrom": 5.2, "k_mesh": [6, 6, 1], "largest_force_eV_per_angstrom": 0.099, "relaxation_settled": true, "thickest_mixed_layer_angstrom": 4.8, "contact_atoms": 15, "contact_atoms_over_3.6_angstrom_from_the_semiconductors": 0, "structure_from_the_learned_potential": {"lattice_angstrom": [[6.377, 0.0, 0.0], [-3.188, 5.523, 0.0], [-2.451, 2.301, 35.553]], "species": ["Er", "Er", "Er", "N", "N", "Er", "Er", "Er", "N", "N", "N", "N", "Ga", "Ga", "Ga", "Ga", "N", "N", "N", "N", "Ga", "Ga", "Ga", "Ga", "N", "N", "N", "N", "Ga", "Ga", "Ga", "Ga", "N", "N", "N", "N", "Ga", "Ga", "Ga", "Ga", "N", "N", "N", "N", "Ga", "Ga", "Ga", "Ga", "N", "N", "N", "N", "Ga", "Ga", "Ga", "Ga", "N", "N", "N", "N", "Ga", "Ga", "Ga", "Ga", "Ga", "Ga", "N", "Ga", "N", "N", "Ga", "N", "Er", "N", "Er", "Er", "N", "N", "Er", "Er", "Er", "N", "N", "Er", "Er", "Er"], "cartesian_positions_angstrom": [[-0.972, 4.074, -15.396], [2.268, 2.437, -15.4], [5.337, 0.476, -15.488], [1.147, 4.181, -13.956], [4.344, 2.293, -14.086], [0.044, 2.446, -12.734], [3.389, 0.489, -12.864], [3.21, 3.98, -12.573], [1.604, 2.761, -10.855], [3.173, 5.513, -10.79], [3.199, 0.014, -10.668], [-1.58, 2.772, -10.842], [-0.004, 1.792, -9.992], [-1.561, 4.615, -10.053], [3.192, 1.864, -10.045], [1.573, 4.604, -10.032], [0.004, 1.839, -8.093], [-1.596, 4.602, -8.12], [3.192, 1.856, -8.117], [1.6, 4.595, -8.107], [-1.596, 2.771, -7.447], [3.19, 0.006, -7.464], [-3.185, 5.51, -7.444], [1.602, 2.765, -7.442], [0.001, -0.001, -5.511], [4.784, 2.762, -5.514], [0.001, 5.525, -5.523], [1.595, 2.761, -5.511], [1.593, 4.604, -4.86], [3.19, 1.841, -4.86], [-1.59, 4.604, -4.86], [0.002, 1.841, -4.859], [1.594, 4.602, -2.917], [3.188, 1.841, -2.917], [-1.594, 4.602, -2.917], [0.0, 1.841, -2.917], [0.0, 0.0, -2.277], [4.783, 2.761, -2.277], [0.0, 5.522, -2.277], [1.594, 2.761, -2.277], [0.0, 0.0, -0.32], [4.783, 2.761, -0.32], [0.0, 5.522, -0.32], [1.594, 2.761, -0.32], [1.594, 4.602, 0.32], [3.188, 1.841, 0.32], [-1.594, 4.602, 0.32], [0.0, 1.841, 0.32], [1.594, 4.602, 2.277], [3.188, 1.841, 2.277], [-1.594, 4.602, 2.277], [0.0, 1.841, 2.277], [0.0, 0.0, 2.917], [4.783, 2.761, 2.917], [0.0, 5.522, 2.917], [1.594, 2.761, 2.917], [-0.021, -0.02, 4.9], [4.752, 2.75, 4.887], [0.03, 5.533, 4.847], [1.602, 2.776, 4.868], [1.581, 4.604, 5.568], [3.166, 1.825, 5.512], [-1.589, 4.602, 5.547], [-0.03, 1.827, 5.519], [1.011, 2.43, 7.6], [-0.659, 5.144, 7.703], [1.255, 4.413, 7.628], [-1.994, 2.517, 8.452], [2.877, 1.661, 7.612], [-1.973, 4.36, 9.029], [2.517, 5.089, 8.931], [-0.636, 1.498, 9.328], [0.771, 2.546, 10.976], [1.946, 4.46, 10.813], [4.173, 0.894, 11.34], [-2.21, 4.502, 11.319], [1.976, 0.907, 11.985], [-1.119, 2.726, 12.166], [1.926, 0.836, 14.233], [-1.149, 2.734, 14.348], [1.888, 4.715, 14.468], [-0.158, 4.612, 15.645], [-0.166, 0.9, 15.649], [-2.217, 4.755, 16.99], [4.117, 0.82, 17.055], [0.78, 2.753, 16.994]]}, "structure_relaxed_in_r2scan": {"lattice_angstrom": [[6.377, 0.0, 0.0], [-3.188, 5.523, 0.0], [-2.228, 2.336, 35.122]], "species": ["Er", "Er", "Er", "N", "N", "Er", "Er", "Er", "N", "N", "N", "N", "Ga", "Ga", "Ga", "Ga", "N", "N", "N", "N", "Ga", "Ga", "Ga", "Ga", "N", "N", "N", "N", "Ga", "Ga", "Ga", "Ga", "N", "N", "N", "N", "Ga", "Ga", "Ga", "Ga", "N", "N", "N", "N", "Ga", "Ga", "Ga", "Ga", "N", "N", "N", "N", "Ga", "Ga", "Ga", "Ga", "N", "N", "N", "N", "Ga", "Ga", "Ga", "Ga", "Ga", "Ga", "N", "Ga", "N", "N", "Ga", "N", "Er", "N", "Er", "Er", "N", "N", "Er", "Er", "Er", "N", "N", "Er", "Er", "Er"], "cartesian_positions_angstrom": [[-1.199, 3.984, -15.287], [2.086, 2.553, -15.314], [5.264, 0.529, -15.466], [1.149, 4.192, -13.839], [4.107, 2.177, -13.994], [-0.116, 2.574, -12.701], [3.181, 0.384, -12.877], [3.141, 3.961, -12.552], [1.584, 2.763, -10.852], [3.169, 5.496, -10.764], [3.198, 0.023, -10.67], [-1.581, 2.775, -10.785], [0.002, 1.781, -10.014], [-1.572, 4.616, -10.067], [3.189, 1.867, -10.067], [1.566, 4.603, -10.044], [0.003, 1.834, -8.096], [-1.594, 4.602, -8.108], [3.186, 1.855, -8.114], [1.591, 4.593, -8.098], [-1.597, 2.768, -7.462], [3.186, 0.006, -7.47], [-3.188, 5.508, -7.455], [1.597, 2.761, -7.449], [-0.004, -0.001, -5.512], [4.78, 2.762, -5.516], [-0.004, 5.526, -5.52], [1.59, 2.761, -5.508], [1.588, 4.604, -4.863], [3.187, 1.842, -4.863], [-1.595, 4.604, -4.864], [-0.004, 1.84, -4.863], [1.594, 4.602, -2.917], [3.188, 1.841, -2.917], [-1.594, 4.602, -2.917], [0.0, 1.841, -2.917], [0.0, 0.0, -2.277], [4.783, 2.761, -2.277], [0.0, 5.522, -2.277], [1.594, 2.761, -2.277], [0.0, 0.0, -0.32], [4.783, 2.761, -0.32], [0.0, 5.522, -0.32], [1.594, 2.761, -0.32], [1.594, 4.602, 0.32], [3.188, 1.841, 0.32], [-1.594, 4.602, 0.32], [0.0, 1.841, 0.32], [1.594, 4.602, 2.277], [3.188, 1.841, 2.277], [-1.594, 4.602, 2.277], [0.0, 1.841, 2.277], [0.0, 0.0, 2.917], [4.783, 2.761, 2.917], [0.0, 5.522, 2.917], [1.594, 2.761, 2.917], [-0.034, -0.016, 4.888], [4.75, 2.752, 4.884], [0.024, 5.534, 4.835], [1.604, 2.778, 4.845], [1.566, 4.592, 5.572], [3.155, 1.824, 5.514], [-1.602, 4.61, 5.559], [-0.02, 1.832, 5.538], [0.942, 2.376, 7.666], [-0.67, 5.144, 7.712], [1.227, 4.393, 7.642], [-2.011, 2.531, 8.468], [2.861, 1.646, 7.639], [-2.008, 4.362, 9.054], [2.509, 5.137, 8.904], [-0.461, 1.595, 9.18], [0.718, 2.684, 10.903], [1.899, 4.616, 10.818], [4.103, 1.023, 11.312], [-2.26, 4.633, 11.267], [1.916, 1.049, 11.834], [-1.171, 2.844, 12.011], [1.908, 0.994, 14.013], [-1.156, 2.816, 14.131], [1.842, 4.749, 14.271], [-0.042, 4.698, 15.699], [-0.247, 0.907, 15.668], [-2.17, 4.82, 16.703], [4.154, 0.914, 16.836], [0.719, 2.782, 16.75]]}}], "notes_on_the_results": {"why_null": "Values of electron_barrier_eV, hole_barrier_eV, barrier_standard_error_eV, barrier_standard_error_is and rough_electron_barrier_at_the_opposite_face_eV that aren't known to be sound are left out.", "notes": ["in cell 1 one or more of the contact's atoms have at least four N neighbours, as in their nitride, which the mixed layer's thickness can miss; the barrier is that of this reacted interface", "in cell 1 the two interfaces together hold much more N than the semiconductor's formula gives, as the search could add and remove atoms; a real contact with less N to draw on could have another barrier", "in cell 1 none of the contact's atoms is clear of the semiconductor's, so the Fermi level is the reacted layer's, which needn't be a metal", "a thin film of so reactive a metal may not keep the strain whose energy is taken out of the interface energy, and that strain energy is worth about 0.05 J/m², or 2% of the interface energy", "in its cell the two crystals have mixed, so the interface isn't abrupt: the barrier there is that of the mixed layer found, and not of the contact's own crystal and face, and the interface energy includes the heat of that reaction, as far as this thin cell and short search let it go", "the search could add or remove atoms at the chemical potentials given, as if from a reservoir, and the interface energy includes what that gained; had the two crystals been their only source, with pure elements left over, the same cells would give −2.33 J/m², or less if those elements reacted in turn", "the learned potential has this contact's own cell up to 4% from r²SCAN's, so its choice of cells is less sure", "the bulk lattices, and any relaxation that isn't's, with its printed forces, are from older builds, which hold a lanthanide's 4f shell in the core by other PAW files: pslibrary's, with an added f projector"]}, "run_times": ["structure search with the learned potential PET-MAD (86 atoms): 378 s on 16 vCPUs (Intel Xeon).", "r²SCAN relaxation in our DFT code (86 atoms): 91 s on 16 vCPUs (AMD EPYC).", "r²SCAN single point of a contact's cell in our DFT code (86 atoms): 142 s on 16 vCPUs (Intel Xeon).", "r²SCAN single point of the bulk semiconductor in our DFT code (4 atoms): 3 s on 16 vCPUs (AMD EPYC).", "r²SCAN single points of the bulk references in our DFT code (4 atoms): 4 s on 8 vCPUs (AMD EPYC).", "r²SCAN single points of the bulk references in our DFT code, 3 runs (2 to 4 atoms): 5 to 7 s each on 16 vCPUs (AMD EPYC, Intel Xeon).", "r²SCAN relaxation of the bulk contact, strained and unstrained, in our DFT code (2 atoms): 11 s on 4 vCPUs (AMD EPYC)."]}